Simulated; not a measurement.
{"formula": "Sr7H12Br2", "space_group": "P-6", "property": "lattice thermal conductivity", "of": {"temperature_K": 300}, "method": {"name": "the phonons' Boltzmann equation with three-phonon, four-phonon and isotope scattering, and wave-like tunnelling between branches, on forces from r²SCAN", "program": "The DFT code, phono3py 4.13 and FourPhonon 1.3, with our own scripts for the force constants", "known_error": "In our test of r²SCAN near 300 K on 44 crystals that are bonded in three dimensions, it lay typically 13% above single crystals' measured values and 50% above polycrystals', and one in ten was off by a factor of 2. None of those was a metal or a magnet, or held hydrogen."}, "notes": ["The crystal is taken as perfectly ordered, and any mixing of its elements on one kind of site, as in a solid solution, would usually lower the conductivity, and greatly if their masses differ widely.", "The conductivity is a mean over directions, for the perfect lattice as it is at 0 K, whether or not that survives to this temperature.", "The force constants were fitted to the forces in 68 randomly displaced supercells, with Born charges found by perturbation theory with r²SCAN.", "The strongest bonds set the cubic forces' share, which says little of a loosely held atom.", "The carriers' medians are weighted by the heat that each mode carries, and that of the free path needn't be the product of the other two. These medians follow whichever modes still carry the heat, so more scattering can raise them.", "Branches are counted from the lowest at each wavevector.", "The phonons' mesh has 325 wavevectors, and a listed mode's share of the heat is that of all its equivalent wavevectors together. The modes nearest Γ also stand for the longer waves that the mesh misses, so their shares, and those of the lowest frequencies, depend on the mesh.", "Tunnelling between branches is in the conductivity, and is left out of the shares of the heat and of the medians.", "Hydrogen's zero-point motion is large, and its effect on the force constants is left out. In our test, r²SCAN gave LiH 1.5 times its measured conductivity, and NaH 3 times a pressed pellet's.", "An element's sites are numbered in the order in which the structure lists them.", "Wavevectors q are in the reciprocal axes of the conventional cell.", "The remaining notes are on the crystal's structure and ground state.", "The gap in r²SCAN is typically 20 to 30% too narrow, by our tests."], "values": {"conductivity_W_per_m_K": 4.2, "conductivity_by_axis_W_per_m_K": {"a": 3.3, "b": 3.3, "c": 6.0}, "isotopically_pure_conductivity_W_per_m_K": 4.3, "conductivity_in_100_nm_grains_W_per_m_K": 3.0, "conductivity_by_axis_within_one_100_nm_grain_W_per_m_K": {"a": 2.1, "b": 2.1, "c": 4.7}, "frequency_below_which_heat_is_carried_in_100_nm_grains_cm-1": {"50%": 68, "90%": 122}, "percent_of_heat_by_the_lowest_three_branches_in_100_nm_grains": 53, "lattice_thermal_diffusivity_mm2_per_s": 2.8, "isochoric_heat_capacity_MJ_per_m3_K": 1.52, "heat_carriers": {"median_free_path_nm": 28, "median_speed_km_per_s": 2.2, "median_lifetime_ps": 13, "percent_of_heat_capacity_that_carries_half_the_heat": 2.0}, "frequency_below_which_heat_is_carried_cm-1": {"50%": 57, "90%": 111}, "percent_of_heat_by_frequency_cm-1": {"0 to 40": 34, "40 to 60": 19, "60 to 80": 20, "80 to 100": 12, "100 to 120": 8, "120 to 140": 4, "over 140": 4}, "percent_of_heat_by_branch": {"1": 24, "2": 15, "3": 25, "4": 4, "5": 5, "6": 4, "7 to 63": 24}, "modes_that_carry_the_most_heat": [{"branch": 3, "at": "q = (1/5, 0, 0)", "equivalent_wavevectors": 6, "frequency_cm-1": 33, "speed_km_per_s": 4.2, "lifetime_ps": 50, "percent_of_heat": 9.0}, {"branch": 1, "at": "q = (1/5, 0, 1/13)", "equivalent_wavevectors": 12, "frequency_cm-1": 27, "speed_km_per_s": 2.6, "lifetime_ps": 48, "percent_of_heat": 5.4}, {"branch": 1, "at": "q = (1/5, 0, 0)", "equivalent_wavevectors": 6, "frequency_cm-1": 20, "speed_km_per_s": 2.6, "lifetime_ps": 57, "percent_of_heat": 4.0}, {"branch": 3, "at": "q = (1/5, 0, 1/13)", "equivalent_wavevectors": 12, "frequency_cm-1": 45, "speed_km_per_s": 4.3, "lifetime_ps": 13, "percent_of_heat": 3.9}, {"branch": 2, "at": "q = (1/5, 0, 1/13)", "equivalent_wavevectors": 12, "frequency_cm-1": 27, "speed_km_per_s": 2.6, "lifetime_ps": 24, "percent_of_heat": 2.8}, {"branch": 3, "at": "q = (0, 0, 1/13)", "equivalent_wavevectors": 2, "frequency_cm-1": 30, "speed_km_per_s": 4.5, "lifetime_ps": 39, "percent_of_heat": 2.4}, {"branch": 3, "at": "q = (1/5, 1/5, 0)", "equivalent_wavevectors": 6, "frequency_cm-1": 55, "speed_km_per_s": 3.2, "lifetime_ps": 27, "percent_of_heat": 2.1}, {"branch": 3, "at": "q = (1/5, 0, 2/13)", "equivalent_wavevectors": 12, "frequency_cm-1": 65, "speed_km_per_s": 3.5, "lifetime_ps": 12, "percent_of_heat": 2.0}], "heat_capacity_weighted_anharmonic_linewidth_percent_of_frequency": 2.5, "cubic_forces_at_classical_thermal_displacements_percent_of_harmonic": 20, "four_phonon_percent_of_heat_carrying_phonons_scattering": 10, "tunnelling_percent_of_conductivity": 5}, "structure": {"cell": {"a": 10.047, "c": 4.003}, "sites": [["Sr", "1a", 0, 0, 0], ["Sr", "3j", 0.4079, 0.1001, 0], ["Sr", "3k", 0.1098, 0.7169, 0.5], ["H", "3j", 0.121, 0.2746, 0], ["H", "3j", 0.4236, 0.3622, 0], ["H", "3k", 0.0501, 0.4396, 0.5], ["H", "3k", 0.2135, 0.1088, 0.5], ["Br", "1c", "1/3", "2/3", 0], ["Br", "1f", "2/3", "1/3", 0.5]], "relaxed_in": "r²SCAN", "starting_structure": "a calculated one from the Materials Project"}, "ground_state": {"method": "r²SCAN", "program": "dft", "energy_above_hull_meV_per_atom": 0, "magnetic_order": "none"}, "notes_on_the_results": {"notes": ["The conductivity would be 16% higher without four-phonon scattering, and 2% lower in the relaxation-time approximation.", "Our own correction for the longest sound waves, which phono3py's mesh samples poorly, gives 12% of the conductivity.", "The grains' walls are taken to scatter every phonon. The conductivity in grains includes 0.22 W/(m K) of tunnelling, which was calculated again with the walls' scattering added to the modes' widths. The values by axis within one grain include tunnelling.", "Tunnelling isn't calculated again for the mean values without four-phonon scattering and with one isotope of each element, but is held at 0.22 W/(m K).", "By the fitted force constants, the lowest optical mode at Γ is 68 cm⁻¹, moving the atoms mostly along c, with 92% of its kinetic energy on Sr (75% on Sr1 and 16% on Sr2); and the lowest mode of the waves that double the cell, at M, is 47 cm⁻¹, moving the atoms mostly perpendicular to c, with 81% of its kinetic energy on Sr (39% on Sr3 and 24% on Sr2) and 18% on Br (15% on Br1). A mode can be low because its atoms are heavy, so these shares needn't show which atom is held most loosely.", "A separate calculation of its harmonic spectrum, by frozen waves, found no imaginary mode at its own wavevectors."]}, "run_times": {"this_property": ["Drawing of randomly displaced supercells: 2 s on 4 vCPUs (AMD EPYC).", "r²SCAN single point, 70 runs: from 7 s (84 atoms, 3 k-points) to 23 s (105 atoms, 2×2×2 k-mesh) on 16 vCPUs (AMD EPYC), summing to 13 min.", "r²SCAN single point, 2 runs (63 atoms, 3 k-points): 17 to 18 s each on 4 vCPUs (AMD EPYC).", "r²SCAN DFPT permittivity and Born charges with their ground state (21 atoms, 54 k-points, further k-points of its own for the field's response): 18 s on 16 vCPUs (AMD EPYC).", "phono3py and FourPhonon, phonon Boltzmann transport with three-phonon scattering and randomly sampled four-phonon processes, after a fit of force constants to given forces (21 atoms, 325 three-phonon q-points): 4.3 min on 16 vCPUs (Intel Xeon).", "Together these used 4.8 vCPU-hours."]}}